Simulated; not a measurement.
{"formula": "Rb2NpIr3O12", "space_group": "R-3m", "property": "electric field gradients and quadrupole couplings", "method": {"name": "r²SCAN", "program": "dft", "known_error": "These runs use the DFT code's usual PAW data, as the ground state did."}, "notes": ["The gradients are for atoms at rest. Vzz is the tensor's principal value of largest size. A coupling is the size of eQVzz/h, for the isotope's tabulated quadrupole moment Q (Stone, IAEA, INDC(NDS)-0833, 2021). A site's number counts its element's sites in the structure's order.", "Spin–orbit coupling is left out, which can move the gradients at and beside Np and Ir. In our tests it moved some heavy elements' by next to nothing, and Bi's in Bi₂Se₃ by over half.", "The gradient at Ir depends on how its open d shell is filled, which spin–orbit coupling, left out here, can change. In our tests on four salts of Fe with nearly degenerate d orbitals, the splittings were mostly 1.6 to 3 times too large.", "The remaining notes are on the crystal's structure and ground state.", "A partly filled 5f shell has several states in r²SCAN, and a calculation can end in one that is up to 0.1 eV per atom above the lowest, with another gap and another ranking of the magnetic orders.", "The ground state's moments on neptunium are the spins alone, without the orbital moments that spin–orbit coupling brings. The real moments on neptunium, and their order, may be quite different, or they may vanish.", "r²SCAN puts the filled 5f levels of neptunium too high and the empty ones too low, which can close a gap, and then makes its magnetic order unreliable.", "Without a U, r²SCAN can turn an insulating oxide or halide with moments into a metal.", "The magnetic orders were compared without spin–orbit coupling, which is strong on Ir, and can change which is lowest.", "r²SCAN can give a metal moments that are too large, or that the real one lacks, and can choose the wrong order."], "caution": "Some of these results are doubtful; see the notes after them.", "structure": {"cell": {"a": 7.148, "c": 18.499}, "sites": [["Rb", "6c", 0, 0, 0.3844], ["Np", "3a", 0, 0, 0], ["Ir", "9d", 0.5, 0, 0.5], ["O", "18h", 0.1309, 0.8691, 0.182], ["O", "18h", 0.1371, 0.8629, 0.9372]], "relaxed_in": "r²SCAN", "starting_structure": "a calculated one from the Alexandria database"}, "values": {"sites": {"Rb": {"Vzz_1e21_V_per_m2": 0.32, "asymmetry": 0.7, "isotope": "87Rb", "quadrupole_coupling_size_MHz": 1.02, "highest_NQR_line_MHz": 0.552}, "Np": {"Vzz_1e21_V_per_m2": null}, "Ir": {"Vzz_1e21_V_per_m2": 29.4, "asymmetry": 0.63, "isotope": "191Ir", "quadrupole_coupling_size_MHz": 579, "highest_NQR_line_MHz": 308}, "O1": {"Vzz_1e21_V_per_m2": 8.14, "asymmetry": 0.55, "isotope": "17O", "quadrupole_coupling_size_MHz": 5.04, "highest_NQR_line_MHz": 1.44}, "O2": {"Vzz_1e21_V_per_m2": 8.46, "asymmetry": 0.27, "isotope": "17O", "quadrupole_coupling_size_MHz": 5.23, "highest_NQR_line_MHz": 1.55}}}, "ground_state": {"method": "r²SCAN", "program": "dft", "energy_above_hull_meV_per_atom": 22, "magnetic_order": "ferrimagnetic", "kind_of_order_is_decided_in_this_method": false}, "notes_on_the_results": {"notes": ["In 10²¹ V/m², Vzz comes out as +12.2 (asymmetry 0.08) at Np. That isn't given as a value, since the f shell may be partly filled, and this calculation can't be relied on for which of its orbitals are filled.", "By Löwdin's projections in the DFT code, Ir's d orbitals hold 6.70 electrons, and dxy + dx²−y² − (dxz + dyz)/2 − dz² is +0.24, with z along the axis of Vzz. These counts move charge from anions to cations, so they compare only between sites with like neighbours, and to about 0.03 electron. A positive imbalance makes Vzz more positive, but uneven p orbitals, which aren't counted, often outweigh it.", "The gradient at Ir is less sure than the known error says.", "At Rb, O1 and O2, a coarser mesh of k-points may change the gradient by up to a quarter, or by 0.04 × 10²¹ V/m² where it is small.", "The gradients are those of the magnetic state, whose order, uneven filling of the orbitals or slight distortion can give a site a gradient or an asymmetry that the structure's symmetry forbids. Where it makes a site's atoms differ, the largest is given. Vzz runs from +20.5 to +29.4 at Ir and from +8.06 to +8.46 at O2. An NQR line leaves out the hyperfine field of that order, which would split it.", "The remaining notes are on the crystal's structure and ground state.", "The magnetic order is undecided, since the orders that were compared may have ended in different structures or states.", "In its magnetic order, a distortion strains the crystal by up to 0.3% and shifts atoms by up to 0.04 Å, which is averaged out in the structure that is given."]}, "run_times": {"this_property": ["r²SCAN single point with electric field gradients (18 atoms, 9×9×9 k-mesh, spin-polarised): 72 s on 16 vCPUs (Intel Xeon).", "r²SCAN single point with electric field gradients on a coarser k-mesh as a check (18 atoms, 7×7×7 k-mesh, spin-polarised): 76 s on 16 vCPUs (Intel Xeon).", "r²SCAN single point (18 atoms, 7×7×7 k-mesh, spin-polarised): 2.8 min on 16 vCPUs (Intel Xeon).", "Together these used 85 vCPU-minutes."]}}